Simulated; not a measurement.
{"formula": "Zr2InC", "space_group": "P6_3/mmc", "property": "relaxed structure and ground state", "method": {"name": "vdW-DF2", "program": "VASP 6.6.1", "in_general": "The crystal is relaxed with density functional theory in VASP, a plane-wave PAW code, using vdW-DF2, a nonlocal van der Waals functional, with spin. DFT starts from a learned potential's guess (PET-MAD or PET-OMat) where that lies near the starting structure, and from the starting structure too where the guess goes far. A few collinear magnetic orders are tried wherever a moment survives, and the relaxation keeps the starting symmetry unless such an order lowers it. All this is at 0 K, for perfectly ordered crystals, without zero-point energy, spin–orbit coupling or a Hubbard U. VASP gives the energies, forces and stresses, and our own optimiser moves the atoms and the cell, with the stress corrected for the finite cutoff."}, "structure": {"cell": {"a": 3.438, "c": 15.336}, "sites": [["Zr", "4f", "1/3", "2/3", 0.5815], ["In", "2c", "1/3", "2/3", 0.25], ["C", "2a", 0, 0, 0]], "relaxed_in": "vdW-DF2", "starting_structure": "a calculated one from the Materials Project", "before_relaxation": {"space_group": "P6_3/mmc", "cell": {"a": 3.363, "c": 15.034}, "sites": [["Zr", "4f", "1/3", "2/3", 0.5823], ["In", "2c", "1/3", "2/3", 0.25], ["C", "2a", 0, 0, 0]]}}, "values": {"volume_Å3_per_atom": 19.62, "density_g_per_cm3": 6.54, "formation_energy_eV_per_atom": -0.602, "band_gap_eV": 0.0, "magnetic_order": "none"}, "notes_on_the_results": {"notes": ["Relaxed Zr₂InC: space group P6_3/mmc, 8 atoms in the primitive cell, 19.62 Å³ per atom, 6.54 g/cm³", "Neighbours: Zr has 3 C at 2.35 Å, 9 Zr (3 at 3.19 and 6 at 3.44 Å) and 3 In at 3.26 Å. In has 6 Zr at 3.26 Å and 6 In at 3.44 Å [anticuboctahedron]. C has 6 Zr at 2.35 Å [CZr₆ octahedron, angles 86 to 94°].", "Formation energy: −0.602 eV per atom, from hcp Zr (space group P6_3/mmc), tetragonal In (space group I4/mmm) and graphite (space group P6_3/mmc).", "Magnetism: no moments. No lower state came from starting with parallel spins.", "Band gap (vdW-DF2): none, so it is a metal. Its electrons could fill whole bands, but these overlap the next by at least 1.70 eV. The density of states at the Fermi level, averaged over about 0.1 eV, is 0.30 per eV per atom."]}, "run_times": {"this_calculation": ["VASP, vdW-DF2 single point, 4 runs (8 atoms): from 38 s (162 k-points, light settings) to 92 s (54 k-points, spin-polarised, light settings) on 16 vCPUs, summing to 5.0 min.", "The learned potential PET-OMat, finite-difference Hessian to precondition DFT's relaxation (8 atoms): 15 s on 4 vCPUs (AMD EPYC).", "VASP, vdW-DF2 relaxation (8 atoms, 162 k-points, 4 steps): 3.6 min on 16 vCPUs (AMD EPYC).", "VASP, vdW-DF2 single point with band energies (8 atoms, 432 k-points, bands at 90 k-points): 3.6 min on 16 vCPUs (AMD EPYC).", "Together these used 3.3 vCPU-hours."]}}